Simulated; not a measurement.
{"formula": "BiFeSc2O6", "space_group": "R3", "property": "band gap", "method": {"name": "HSE06, without phonons or spin–orbit coupling, but for the values that name the coupling", "program": "dft", "known_error": "In our tests on 44 magnetic insulators of 3d metals, HSE06 missed the measured gap, mostly an edge of absorption, by 0.7 eV on average, and was usually too wide."}, "notes": ["Whether the gap is direct is judged in the zone of the magnetic cell, which is twice as large as the crystal's primitive cell and folds its bands.", "Excitations within a partly filled d shell can absorb light far below this gap.", "That is with the moments along c, and is only an estimate, since a magnet's band edges may be other states in the two methods.", "The remaining notes are on the crystal's structure and ground state.", "r²SCAN+U can choose the wrong magnetic order, or give one to a crystal that really has none."], "structure": {"cell": {"a": 5.441, "c": 14.406}, "sites": [["Bi", "3a", 0, 0, 0], ["Fe", "3a", 0, 0, 0.4822], ["Sc", "3a", 0, 0, 0.2728], ["Sc", "3a", 0, 0, 0.7813], ["O", "9b", 0.017, 0.6686, 0.5416], ["O", "9b", 0.0312, 0.4156, 0.0475]], "relaxed_in": "r²SCAN+U (U = 2.5 eV on Fe)", "starting_structure": "a calculated one from the Alexandria database"}, "values": {"band_gap_eV": 2.95, "gap_type": "indirect, but nearly direct", "least_direct_gap_eV": 2.98, "band_gap_with_spin_orbit_eV": 2.82, "sizes_of_the_largest_moments_within_atomic_spheres_μB": {"Fe": 4.05, "O": 0.1}}, "ground_state": {"method": "r²SCAN+U", "program": "dft", "energy_above_hull_meV_per_atom": 98, "band_gap_eV": 2.17, "band_gap_with_spin_orbit_eV": 2.03, "magnetic_order": "antiferromagnetic"}, "notes_on_the_results": {"notes": ["The gap with spin–orbit coupling is HSE06's, less the 0.13 eV that the coupling takes from the gap in r²SCAN+U on this structure."]}, "run_times": {"this_property": ["HSE06 single point with band energies (20 atoms, 32 k-points, bands at 2 k-points, spin-polarised): 76 s on 16 vCPUs (AMD EPYC)."]}}